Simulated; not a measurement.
{"subject": "Diffusion of one Cr adatom on Si(100)-(2×1), with one OH and one H on each dimer, and every OH on the same side of the row", "series": ["Adatoms on Si(100)-(2×1), with one OH and one H on each dimer, and every OH on the same side of the row, in which the adatom changes"], "substrate": "The cell has H₂₄O₄Si₅₆ and one adatom, in 10.87 × 10.87 Å at 90°, and is 26.5 Å high. The slab was cut from the bulk crystal, with 7 atomic layers and an H-capped back. The lowest 2 layers and their H are held. The best arrangements from annealing with the learned potential PET-MAD-S were at most 0.01 eV lower in DFT. Its lattice constants are r²SCAN+rVV10's. The clean slab was relaxed in each semilocal method, also from one random shake, which found nothing lower by over 0.02 eV.", "method": {"r²SCAN+rVV10": "Plane-wave PAW in the DFT code, with a cutoff of 570 eV (the middle of a smooth one), 2 × 2 k-points shifted off Γ, Gaussian smearing of 0.01 eV extrapolated to zero, and a dipole correction. Spin is collinear, with a free moment. Each site and saddle is converged to 0.03 eV/Å on DFT's own forces, and each saddle's DFT curvature along its path is negative or nearly zero, unless a doubt says otherwise. Forces had an SCF tolerance of 1e-6 eV an atom, which is looser than the default. Each energy had the default, and the program's search for lower electronic states.", "rev-vdW-DF2": "Converged in the same way in the same cell, with a cutoff of 510 eV. Its points began at r²SCAN+rVV10's, and it had no search of its own for other sites or paths.", "PBEsol": "Converged in the same way in the same cell, with a cutoff of 510 eV. Its points began at r²SCAN+rVV10's, and it had no search of its own for other sites or paths.", "HSE06+D3(BJ)": "Single points on r²SCAN+rVV10's structures, at 510 eV, with the search for lower electronic states. D3 has its published weights, under which its coefficients can jump along a path, so the barriers are HSE06's without it. Only each route's highest saddle was repeated.", "search": "The learned potential PET-OMat-S v1.0.0, corrected to this case's 864 r²SCAN+rVV10 points, proposed the structures. From 25 unlike places it found 44 sites and traced 311 paths between sites. Exchange with the surface's atoms isn't covered. Every energy here is DFT's, but which sites a saddle joins, and the stability of each point in other directions, rest on that corrected potential. Two uncorrected potentials also relaxed starts on and between the surface's caps. DFT tried 3 proposals of theirs, which gave a site under the lowest until then. Routes that stop at a minimum beneath the surface weren't sought.", "left_out": "The energies have no zero-point or thermal part, and no spin–orbit coupling. The cell is neutral, and the surface has no defects but those named."}, "known_errors": ["Against 87 measured barriers on flat faces, mostly of metals, r²SCAN+rVV10's median error is 26% (0.08 eV), more often too high than too low, which misses our mark of 20%. Between cases that share an adatom or a substrate and differ by over 0.1 eV, it has the right order in 169 of 186 pairs, with a mean error of 47% of the mean difference. The measurements have errors too, and those of different laboratories sometimes differ severalfold. Only 9 of them aren't on metals (Ge(001), Si(001), TiO2(110), graphene), and there the median error is 31% (0.09 eV), or 26% in PBEsol.", "Against 26 measured adsorption energies of metal atoms, nearly all on metals, r²SCAN+rVV10's median error is 26% (0.53 eV; always guessing the measured median gives 15%), and it binds too strongly in 21. That misses our mark of 10%.", "A harder search from other starts, begun on another potential, was made for 19 random cases of this sort (4 slower ones, on the less symmetric faces above all, had not ended, and may do worse). It changed 1 of 18 barriers by over 0.03 eV (+0.12 eV), and 3 more had a value in only one of the searches. Rearranged structures are only met by chance, and it met one over 0.1 eV below the usual search's lowest in 4 of those cases. In one its lowest site was 0.1 eV (3%) lower.", "Thicker or wider slabs of this sort weren't tried with an adatom."], "meanings": "An adsorption energy is from the clean slab and the free atom, and is negative where the atom binds. A barrier for hopping is the highest saddle on the lowest route that was found from the adatom's lowest site to a copy of it, less that site's energy. A structure counts as rearranged, and not as a site, if an atom of the slab has left its place, or if the adatom lies over 2 Å below where it would touch the slab from above (by covalent radii). The capping O isn't counted in that height, so a site may lie between the caps or under them. At a site no such O has come off the slab. Hydrogen isn't counted in that height, and at a site the hydrogens may have turned, and one may have left its atom, by up to 4.2 Å.", "doubts": ["Some of these results are doubtful; see the notes after them."], "energies_eV": {"adsorption energy at the search's lowest site": {"r²SCAN+rVV10": -1.683, "rev-vdW-DF2": -1.677, "PBEsol": -2.352, "HSE06+D3(BJ)": -1.682}, "adsorption energy in a structure with a surface bond to H opened": {"r²SCAN+rVV10": -2.172, "rev-vdW-DF2": -2.214, "PBEsol": -2.329}}, "not_found": ["r²SCAN+rVV10 has no barrier for hopping in the easiest direction, as its search ended with no route whose site and highest saddle it had both matched to converged ones."], "agreement_between_methods": ["The adsorption energy spans 0.675 eV among these 4 methods, or 37% of their mean size.", "The adsorption energy in a structure with a surface bond to H opened spans 0.157 eV among these 3 methods, or 7% of their mean size.", "They agree on the sign of each energy that more than one of them gives."], "sites_and_saddles_in_r²SCAN+rVV10": {"lowest site": {"nearest_neighbours_A": "2 Si at 2.58, 1 Si at 2.75, 1 Si at 2.78, 1 Si at 2.81, 1 Si at 2.82, 2 Si at 2.84, 1 Si at 2.98", "height_over_the_clean_slab's_outermost_atom_A": -2.92, "most_displaced_atom_of_the_slab_but_any_H_that_keeps_its_bond": "O, by 0.27 Å", "adatom's_Bader_charge_e": 0.79, "adatom's_Hirshfeld_moment_muB": 4.03, "cell's_moment_muB": 5.0, "atoms_around_the_adatom_A": "Cr 0.00 0.00 0.00; Si 1.42 1.39 -1.64; Si -1.39 -1.41 -1.65; Si -1.84 1.85 0.88; Si 1.87 -1.87 0.86; Si -2.79 0.03 -0.32; Si -0.03 2.80 -0.32; Si 0.07 -2.82 -0.35; Si 2.82 -0.05 -0.32; Si 0.01 -0.01 -2.98; O 1.39 -1.32 2.38; H -1.49 1.49 2.30; H 0.79 -1.91 2.85"}, "structure with a surface bond to H opened": {"found": "Apart from the search, by a relaxation that began with the atom inside such a bond. Here one O–H bond has gone from 0.96 to 2.92 Å, with that H 1.64 Å from the adatom. Any other method relaxed this structure.", "nearest_neighbours_A": "1 H at 1.64, 1 O at 1.91, 1 O at 2.06, 1 H at 2.72, 1 Si at 2.74", "height_over_the_clean_slab's_outermost_atom_A": -0.09, "most_displaced_atom_of_the_slab_but_any_H_that_keeps_its_bond": "H, by 2.10 Å, with its neighbours 1 Cr at 1.64 Å", "adatom's_Hirshfeld_moment_muB": 3.72, "atoms_around_the_adatom_A": "Cr 0.00 0.00 0.00; H 0.60 -0.17 1.51; O -1.30 -1.35 -0.36; O 1.35 1.49 -0.47; H 1.97 1.88 0.16; Si -0.89 -1.81 -1.86; Si 1.91 0.99 -2.02; Si 0.06 0.01 -3.13; Si 0.87 -3.48 -1.92; H 1.26 -3.87 -0.53; H 3.94 -1.06 -0.51; Si 3.60 -0.74 -1.92"}}, "clean_surface": {"band_edges_on_a_Γ_centred_2x2_mesh_from_the_vacuum_eV": {"r²SCAN+rVV10": [-4.86, -3.55], "HSE06+D3(BJ)": [-5.15, -3.41]}, "the_same_at_the_k_points_of_the_adatom's_runs,_which_can_miss_the_edges": {"r²SCAN+rVV10": [-4.92, -3.38], "HSE06+D3(BJ)": [-5.21, -3.23]}}, "free_atom": {"moment_muB": {"r²SCAN+rVV10": 6.0, "rev-vdW-DF2": 6.0, "PBEsol": 6.0, "HSE06+D3(BJ)": 6.0}}, "notes_on_the_results": {"doubts": ["The search's lowest site opens no bond of the surface's caps. A separate start, with the atom inside one of the surface's bonds to H, ended with one O–H bond open, 0.49 eV lower in r²SCAN+rVV10. So any barriers are those of a metastable adatom (though in PBEsol the search's site stays the lower), and the barrier to that reaction wasn't calculated.", "The search in r²SCAN+rVV10 stopped at its limit of paths or time, with rival routes untraced, so a barrier may be too high.", "At the lowest site the atom lies within the top layers, with six or more of their atoms around it, so it is no ordinary adatom.", "In r²SCAN+rVV10 the lowest site has partly filled or nearly touching levels, so the energy and moment there may depend on the cell and the k-mesh, and no polaron was sought.", "In HSE06+D3(BJ) the lowest site has partly filled or nearly touching levels, so the energy and moment there may depend on the cell and the k-mesh, and no polaron was sought."]}, "run_times": ["r²SCAN+rVV10 relaxation of a clean slab (84 atoms): 84 s on 16 vCPUs (AMD EPYC).", "search for sites and paths on the learned potential PET-OMat-S v1.0.0 (85 atoms): 2,427 s on 8 vCPUs (Intel Xeon).", "r²SCAN+rVV10 single points that steer the search in the DFT code, 93 runs (85 atoms): 55 to 627 s each on 16 vCPUs (AMD EPYC, AMD EPYC 9755, Intel Xeon, Intel Xeon 6975P-C).", "search for sites and paths on the learned potential PET-OMat-S v1.0.0, corrected to the DFT points so far, 18 runs (85 atoms): 1,933 to 9,815 s each on 16 vCPUs (AMD EPYC, Intel Xeon).", "r²SCAN+rVV10 points that settle a minimum, and its search for lower states, in the DFT code, 6 runs (85 atoms): 434 to 2,018 s each on 16 vCPUs (AMD EPYC, Intel Xeon).", "r²SCAN+rVV10 points that settle a saddle, and its search for lower states, in the DFT code, 15 runs (85 atoms): 149 to 3,059 s each on 16 vCPUs (AMD EPYC, Intel Xeon).", "search for sites between the caps, on the learned potential PET-OMat-S v1.0.0 (85 atoms): 194 s on 16 vCPUs (AMD EPYC).", "search for sites between the caps, on the learned potential PET-MAD-S v1.6.0 (85 atoms): 138 s on 16 vCPUs (Intel Xeon).", "r²SCAN+rVV10 single points that steer the search in the DFT code, 97 runs (85 atoms): 11 to 34 s each on one H100.", "r²SCAN+rVV10 points that settle a minimum, and its search for lower states, in the DFT code, 9 runs (85 atoms): 55 to 90 s each on one H100.", "r²SCAN+rVV10 points that settle a saddle, and its search for lower states, in the DFT code, 28 runs (85 atoms): 32 to 148 s each on one H100.", "r²SCAN+rVV10 single point of a clean slab, with the search for lower states, in the DFT code (84 atoms): 50 s on 16 vCPUs (AMD EPYC).", "r²SCAN+rVV10 states of a free atom in the DFT code (1 atoms): 37 s on 8 vCPUs (AMD EPYC).", "r²SCAN+rVV10 single point of a clean slab, for its band edges, in the DFT code (84 atoms): 11 s on one H200.", "rev-vdW-DF2 relaxation of a clean slab, 2 runs (84 atoms): 27 to 84 s each on 16 vCPUs (AMD EPYC).", "rev-vdW-DF2 points that settle a minimum, and its search for lower states, in the DFT code, 2 runs (85 atoms): 28 to 34 s each on one H100.", "PBEsol relaxation of a clean slab, 2 runs (84 atoms): 25 to 59 s each on 16 vCPUs (AMD EPYC, Intel Xeon).", "PBEsol points that settle a minimum, and its search for lower states, in the DFT code, 2 runs (85 atoms): 45 to 52 s each on one H100.", "rev-vdW-DF2 single point of a clean slab, with the search for lower states, in the DFT code (84 atoms): 55 s on 16 vCPUs (AMD EPYC).", "rev-vdW-DF2 states of a free atom in the DFT code (1 atoms): 26 s on 8 vCPUs (AMD EPYC).", "PBEsol single point of a clean slab, with the search for lower states, in the DFT code (84 atoms): 62 s on 16 vCPUs (AMD EPYC).", "PBEsol states of a free atom in the DFT code (1 atoms): 13 s on 8 vCPUs (AMD EPYC).", "HSE06+D3(BJ) single point of a clean slab, with the search for lower states, in the DFT code (84 atoms): 31 s on one H100.", "HSE06+D3(BJ) states of a free atom in the DFT code (1 atoms): 27 s on 8 vCPUs (AMD EPYC).", "HSE06+D3(BJ) single point of a clean slab, for its band edges, in the DFT code (84 atoms): 13 s on one H100.", "HSE06+D3(BJ) single points, with the search for lower states, in the DFT code (85 atoms): 41 s on one H100."]}